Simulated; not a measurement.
{"formula": "CaZr4S8", "space_group": "C2/m", "property": "orbital make-up of the electronic states", "method": {"name": "r²SCAN, with Löwdin's projections of the states", "program": "our DFT code", "known_error": "In our tests on 61 crystals, our DFT code and VASP agreed within 0.05 eV on a centre and 1 point on a share nine times in ten, but another choice of orbitals often changes a share by 10 to 60% of itself, and typically moves a centre by 0.1 eV, or by 0.3 for an early metal's d and 0.7 for a metal's p."}, "notes": ["Our DFT code projects the states on free atoms' orbitals, made orthogonal by Löwdin's method, and our own script averages over energy, so counts and shares are approximate.", "A shell's centre is the mean energy of the middle 80% of its filled states, over all its element's atoms, and its marks are the means around their 10% and 90% points. Its count includes its share of the bonds, so a formally empty shell has one too.", "Energies are from the Fermi level, and states are counted down to −17 eV. A shell may have gaps between its marks, so its centre is a mean and needn't be a level. Weight in a distant band can pull a mark far out, and the centre too.", "Densities of states are of both spins, and are converged to about 5%, except beside narrow peaks and in dips. Those at the Fermi level are averaged over about 0.1 eV, so beside a steep edge they take in its tail.", "The rest of the states lies in shells that aren't named, such as most elements' outer s, or in no orbital, as between the atoms. Most metals' empty p shells aren't projected on, so their neighbours' counts and shares take in part of that weight.", "The empty d shell of Ca is projected on for the shares, and not for the counts.", "The d shell of Ca is wide enough to take in part of the neighbours' states, so its weight at the Fermi level can be too high."], "structure": {"cell": {"a": 12.631, "b": 7.302, "c": 9.259, "beta": 132.14}, "sites": [["Ca", "2a", 0, 0, 0], ["Zr", "4h", 0, 0.2558, 0.5], ["Zr", "4i", 0.2612, 0, 0.5186], ["S", "4i", 0.0177, 0, 0.7105], ["S", "4i", 0.4712, 0, 0.2769], ["S", "8j", 0.2244, 0.2434, 0.2789]], "relaxed_in": "r²SCAN", "starting_structure": "a calculated one from the Alexandria database"}, "values": {"filled_shells": {"Zr 4d": {"electrons_per_atom": 2.7, "centre_eV": null, "lower_mark_eV": null, "upper_mark_eV": -0.8}, "S 3p": {"electrons_per_atom": 4.7, "centre_eV": -3.99, "lower_mark_eV": -5.4, "upper_mark_eV": -2.6}}, "states_at_the_fermi_level_per_eV_per_atom": 0.4, "mean_states_per_eV_per_atom_in_ranges_from_the_fermi_level": {"−1.5 to 0 eV": 0.1, "−0.3 to 0 eV": 0.38, "0 to 0.3 eV": 0.45, "0 to 1.5 eV": 0.54}, "shares_at_the_fermi_level_percent": {"Zr 4d": 75, "S 3p": 17, "Ca 3d": 3, "the rest": 6}, "states_at_the_fermi_level_per_eV_per_atom_of_its_element": {"Ca 3d": 0.14, "Zr 4d": 0.97, "S 3p": 0.11}}, "ground_state": {"method": "r²SCAN", "program": "our DFT code", "energy_above_hull_meV_per_atom": 14, "magnetic_order": "none"}, "notes_on_the_results": {"notes": ["Part of Zr 4d lies far down, among the s bands, which pull its lower mark down to −10.7 eV, and can pull its centre too, which comes out at −4.40 eV, so neither is given as a value.", "Within 1.5 eV of the Fermi level the density of states, per eV and atom and averaged over about 0.1 eV, is highest (0.74) at +0.55 eV. Unaveraged, it is under 0.002, as in a gap or a very light band, from about −1.82 to −0.47 eV.", "The remaining notes are on the crystal's structure and ground state.", "The crystal lies 14 meV per atom above another structure of this formula, one built by analogy with a form of CaTi₄S₈, in space group R-3m."]}, "run_times": {"this_property": ["Our DFT code, r²SCAN single point with density of states, 2 runs (13 atoms, 6×6×6 k-mesh, 12×12×12 k-mesh for the density of states): 55 to 75 s each on 16 vCPUs.", "Of these, the runs added for the analysis of the shells (methods run: r²SCAN) used 15 vCPU-minutes.", "Of these, the runs added for the analysis of the Fermi level (methods run: r²SCAN) used 20 vCPU-minutes.", "A calculation may also rest on runs that weren't added for it."]}}